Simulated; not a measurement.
{"material": "amorphous SiO₂/largely crystalline HfO₂ with an oxide layer of 75% V and 25% Sr", "family": "dipole layers between amorphous silica and largely crystalline hafnia", "design": {"dopant": "V", "codopant": "Sr", "share": 25}, "added_cations_1e14_per_cm2": {"Sr": 1.81, "V": 5.44}, "method": "Learned potentials made this structure. NEP89 quenched the two films, and PET-MAD relaxed them, and then, with every mass set to 25 u, melted the middle of the stack at 5000 K, held it at 3200 K for 4.5 ps, cooled it to 1400 K in 9 ps and then to 100 K, and relaxed it. r²SCAN at 500 eV (PAW, Γ point, dipole correction) then relaxed it for up to 12 steps, towards 0.12 eV/Å. Atoms tagged 0 stayed where the potentials put them, and those tagged 2 moved as one body. The undoped stacks' and crystalline oxides' values were calculated beforehand in the DFT code, with the same PAW files. A threshold shift is the vacuum step of a blank, which is the same stack with a layer of HfO₂, less this stack's.", "check_against_measurements": "This method missed its check: for six elements, differences between mean shifts were 0.32 V off, where 0.25 was allowed and predicting no change gives 0.44. That supports a large change's direction, and not its size. The other quantities are unchecked. Measured with Sr alone, in other stacks: the most negative of five caps of unknown dose (Kirsch et al., Applied Physics Letters, 2008), whose shifts were 0.25 to 0.6 V in size (Sivasubramani et al., VLSI Symposium 2007). No measured shift was compared for V.", "limits": "There is no silicon channel, gate metal or fixed charge, and the layer was put at the interface by hand. The potentials have no explicit long-range electrostatics. PET-MAD's energies favour large dipoles more than r²SCAN's do, so it probably exaggerates differences between layers. The slab's free faces can set its gap. The melt's height is fixed by an assumed volume for each oxide, which the added thickness mostly repeats.", "note": "This is one small glass. Its step scatters from glass to glass by 0.6 to 1.2 V, depending on the layer, so only the mean of many is a prediction. A state's shares are as the DFT code divides it among the atoms, and another division would give other shares.", "zero_of_the_shifts": "The blank only adds HfO₂ to HfO₂, which should shift nothing, yet its vacuum step lies 0.26 ± 0.05 V from that of the stack with no layer, for an unknown cause. So the zero of these shifts is unsure by about that much, and those from the blank were mostly more negative than the measured ones.", "threshold_shift_of_all_cells_V": {"mean": -0.378, "standard_error": 0.071, "cells": 126, "mean_from_the_stack_with_no_layer": -0.111}, "r2SCAN": {"vacuum_step_hafnia_less_silica_eV": -0.922, "slab_gap_eV": 1.914, "highest_filled_state_shares": {"O": 0.94, "Si": 0.0, "Hf": 0.05, "Sr": 0.0, "V": 0.0}, "lowest_empty_state_shares": {"O": 0.23, "Si": 0.02, "Hf": 0.0, "Sr": 0.0, "V": 0.75}, "threshold_shift_V": -0.447, "largest_force_left_eV_per_angstrom": 0.597, "dopants": {"Sr": {"effective_coordination_number": 6.89, "oxygen_bond_angstrom": 2.648, "share_of_its_oxygens_on_Si": 0.23, "share_of_its_oxygens_on_Hf": 0.62}, "V": {"effective_coordination_number": 3.65, "oxygen_bond_angstrom": 1.712, "share_of_its_oxygens_on_Si": 0.27, "share_of_its_oxygens_on_Hf": 0.45}}, "Si_O_Si_bridges": 43, "oxygens_on_one_Si": 10, "O_O_bonds": 0}, "structure_from_the_learned_potentials": {"cell_angstrom": [10.5, 10.5, 30.0], "elements": "O O Si O O O O Si Si O O Si O O O Si O O Si Si Si O O Si O O O Si O O Si Si O O O O O Si Si O O O Si Si O O Si O O Si O O O O O O O O O Si O Si Si O O O O Si Si O O Si Hf O O O Hf Hf O O O Hf O Hf O Hf Hf O O Hf Hf O O O O Hf O O O O Hf Hf O Hf Hf O O O O O O O O O Hf Hf Hf Hf O O O O O Hf O O Hf O O O O Hf O O O Hf Hf O O O Hf O O O Sr O O V V O O O Sr O O O O V O O O V O O O O O V V", "tags": "1000101110101100011011011111001100111011010100010001010111100101000010001122121211112122222221222112121221121122111212221221111111121222112212211111111111111111111111111", "positions_angstrom": [[7.79, 2.106, 13.309], [0.514, 7.755, 8.28], [7.578, 5.099, 6.318], [5.448, 2.96, 7.672], [8.419, 7.66, 11.77], [6.96, 9.418, 6.101], [9.582, 8.32, 14.169], [6.705, 2.324, 12.038], [3.145, 0.241, 9.846], [1.35, 4.02, 5.734], [9.046, 0.286, 14.976], [0.034, 3.964, 6.718], [2.254, 0.459, 11.196], [1.185, 4.451, 14.344], [3.249, 5.728, 5.964], [6.077, 6.374, 8.572], [7.47, 6.648, 5.744], [10.109, 5.974, 10.239], [7.823, 0.564, 13.969], [3.808, 7.034, 6.728], [5.257, 4.804, 10.95], [6.3, 3.907, 11.874], [5.039, 7.69, 5.899], [4.974, 0.522, 13.854], [1.465, 6.466, 12.102], [7.963, 9.633, 10.194], [7.379, 1.705, 10.663], [1.333, 3.336, 13.12], [6.71, 7.757, 8.005], [0.316, 5.029, 7.91], [7.878, 0.596, 9.527], [10.2, 9.581, 15.052], [4.504, 6.445, 8.102], [2.979, 3.756, 7.805], [5.402, 1.514, 12.601], [4.539, 10.05, 10.349], [9.599, 5.574, 12.907], [4.164, 3.02, 8.629], [0.21, 5.52, 11.686], [6.362, 0.306, 14.672], [4.05, 3.232, 5.481], [2.095, 6.188, 9.633], [5.555, 2.891, 6.066], [7.524, 8.986, 11.571], [9.461, 0.794, 8.912], [3.743, 1.508, 9.038], [9.966, 0.881, 7.382], [6.016, 8.458, 11.72], [0.534, 10.145, 7.07], [2.902, 4.169, 6.214], [2.411, 9.718, 8.809], [6.08, 5.972, 10.147], [6.595, 4.036, 5.554], [3.955, 5.51, 11.629], [0.008, 2.388, 7.106], [4.209, 9.806, 13.011], [1.056, 10.01, 14.342], [0.74, 4.003, 11.743], [5.24, 5.823, 16.712], [0.559, 6.25, 8.92], [9.084, 4.483, 6.152], [4.53, 9.043, 11.586], [1.488, 8.949, 7.724], [4.594, 3.746, 9.966], [8.576, 0.774, 6.572], [6.12, 1.372, 5.891], [6.996, 5.216, 7.853], [7.029, 0.372, 6.827], [2.758, 6.502, 11.105], [2.605, 8.134, 6.838], [6.599, 0.377, 8.451], [6.583, 7.89, 6.38], [1.733, 2.087, 19.227], [3.042, 9.019, 20.672], [6.553, 5.536, 24.511], [1.634, 0.288, 22.705], [4.426, 3.723, 20.383], [2.745, 9.035, 22.987], [3.051, 3.795, 18.911], [9.411, 3.787, 22.506], [0.543, 3.732, 18.877], [1.688, 5.418, 19.152], [3.69, 0.822, 14.811], [9.57, 3.71, 20.364], [4.111, 2.038, 24.475], [1.77, 9.123, 19.082], [0.159, 0.285, 24.092], [4.164, 0.289, 22.511], [9.36, 2.038, 24.466], [2.748, 2.038, 22.996], [7.995, 5.536, 22.983], [9.358, 5.541, 24.462], [6.555, 9.031, 24.511], [2.066, 1.816, 16.924], [1.302, 2.037, 24.519], [5.41, 0.283, 24.096], [4.162, 3.785, 22.512], [0.353, 9.059, 20.619], [4.661, 1.9, 17.057], [6.881, 3.784, 22.704], [4.516, 7.287, 20.38], [5.408, 7.283, 24.089], [3.388, 7.358, 18.525], [5.409, 3.784, 24.097], [7.997, 2.035, 22.989], [8.269, 5.57, 20.896], [5.56, 5.458, 20.694], [1.632, 3.786, 22.706], [8.337, 2.03, 20.812], [5.598, 9.004, 20.756], [9.409, 7.285, 22.5], [6.881, 0.285, 22.702], [0.286, 5.507, 20.617], [6.036, 7.25, 18.964], [2.095, 0.78, 13.179], [0.156, 3.786, 24.094], [7.064, 9.036, 19.184], [2.745, 5.538, 22.989], [1.301, 5.539, 24.513], [9.413, 0.29, 22.504], [7.415, 6.538, 14.096], [4.159, 7.284, 22.505], [6.554, 2.033, 24.515], [4.566, 0.286, 20.341], [0.687, 0.314, 18.872], [3.208, 0.454, 18.747], [9.652, 0.312, 20.372], [5.764, 10.43, 18.73], [2.998, 2.031, 20.855], [8.47, 10.494, 18.817], [2.945, 6.786, 15.427], [0.156, 7.286, 24.086], [8.301, 8.942, 20.863], [1.628, 7.286, 22.694], [4.112, 9.034, 24.461], [7.995, 9.035, 22.981], [7.063, 5.526, 19.3], [10.324, 8.933, 16.536], [6.879, 7.285, 22.694], [1.303, 9.033, 24.511], [9.838, 7.314, 20.477], [9.36, 9.037, 24.457], [4.11, 5.539, 24.467], [8.345, 4.045, 18.776], [7.054, 1.942, 18.434], [0.776, 7.322, 18.827], [5.006, 8.479, 16.349], [3.616, 7.889, 16.773], [2.3, 5.166, 15.581], [5.508, 2.059, 20.393], [0.316, 2.032, 20.666], [3.586, 4.094, 15.812], [8.64, 4.261, 14.993], [7.692, 8.476, 16.905], [2.664, 9.348, 16.922], [3.0, 5.68, 20.749], [9.166, 6.311, 16.227], [9.104, 7.698, 17.132], [3.387, 7.969, 11.285], [0.479, 1.991, 13.43], [2.793, 2.695, 12.978], [8.734, 7.06, 13.366], [7.886, 10.057, 12.718], [1.493, 5.294, 16.995], [6.551, 3.64, 16.041], [5.663, 4.075, 18.576], [8.612, 7.173, 18.84], [5.185, 4.222, 16.822], [3.392, 0.875, 16.865]]}, "structure_after_r2SCAN": {"cell_angstrom": [10.5, 10.5, 30.0], "elements": "O O Si O O O O Si Si O O Si O O O Si O O Si Si Si O O Si O O O Si O O Si Si O O O O O Si Si O O O Si Si O O Si O O Si O O O O O O O O O Si O Si Si O O O O Si Si O O Si Hf O O O Hf Hf O O O Hf O Hf O Hf Hf O O Hf Hf O O O O Hf O O O O Hf Hf O Hf Hf O O O O O O O O O Hf Hf Hf Hf O O O O O Hf O O Hf O O O O Hf O O O Hf Hf O O O Hf O O O Sr O O V V O O O Sr O O O O V O O O V O O O O O V V", "tags": "1000101110101100011011011111001100111011010100010001010111100101000010001122121211112122222221222112121221121122111212221221111111121222112212211111111111111111111111111", "positions_angstrom": [[7.869, 2.2, 13.107], [0.514, 7.755, 8.28], [7.578, 5.099, 6.318], [5.448, 2.96, 7.672], [8.753, 7.771, 11.97], [6.96, 9.418, 6.101], [9.311, 8.565, 14.324], [6.772, 2.398, 11.893], [3.208, 0.204, 9.815], [1.35, 4.02, 5.734], [9.102, 0.582, 14.894], [0.034, 3.964, 6.718], [2.294, 0.403, 11.145], [1.804, 4.716, 14.008], [3.249, 5.728, 5.964], [6.077, 6.374, 8.572], [7.47, 6.648, 5.744], [10.065, 6.029, 10.199], [7.873, 0.735, 13.842], [3.808, 7.034, 6.728], [5.21, 4.832, 10.943], [6.292, 3.954, 11.804], [5.039, 7.69, 5.899], [5.098, 0.531, 13.611], [1.413, 6.632, 12.029], [8.063, 9.619, 10.18], [7.43, 1.777, 10.528], [1.607, 3.525, 12.864], [6.71, 7.757, 8.005], [0.316, 5.029, 7.91], [7.899, 0.573, 9.51], [10.176, 9.811, 14.908], [4.504, 6.445, 8.102], [2.979, 3.756, 7.805], [5.482, 1.511, 12.372], [4.613, 10.013, 10.278], [9.601, 5.513, 12.895], [4.164, 3.02, 8.629], [0.159, 5.63, 11.664], [6.416, 0.47, 14.55], [4.05, 3.232, 5.481], [2.096, 6.189, 9.606], [5.555, 2.891, 6.066], [7.728, 8.956, 11.592], [9.461, 0.794, 8.912], [3.743, 1.508, 9.038], [9.966, 0.881, 7.382], [6.212, 8.387, 11.595], [0.534, 10.145, 7.07], [2.902, 4.169, 6.214], [2.411, 9.718, 8.809], [6.032, 6.0, 10.144], [6.595, 4.036, 5.554], [3.889, 5.493, 11.651], [0.008, 2.388, 7.106], [4.436, 9.709, 12.909], [0.986, 10.155, 14.08], [0.85, 4.159, 11.586], [6.768, 5.778, 16.359], [0.559, 6.25, 8.92], [9.084, 4.483, 6.152], [4.715, 8.955, 11.476], [1.488, 8.949, 7.724], [4.555, 3.791, 9.941], [8.576, 0.774, 6.572], [6.12, 1.372, 5.891], [6.996, 5.216, 7.853], [7.029, 0.372, 6.827], [2.74, 6.534, 11.078], [2.605, 8.134, 6.838], [6.599, 0.377, 8.451], [6.583, 7.89, 6.38], [1.932, 2.198, 18.704], [3.25, 9.124, 20.14], [6.775, 5.617, 23.947], [1.856, 0.369, 22.141], [4.67, 3.781, 19.868], [2.967, 9.116, 22.423], [3.239, 3.861, 18.49], [9.633, 3.868, 21.943], [0.705, 3.828, 18.194], [1.916, 5.473, 18.675], [3.754, 0.917, 14.466], [9.749, 3.811, 19.779], [4.333, 2.119, 23.912], [1.954, 9.219, 18.576], [0.38, 0.366, 23.528], [4.386, 0.37, 21.947], [9.581, 2.119, 23.903], [2.97, 2.119, 22.432], [8.217, 5.616, 22.42], [9.58, 5.622, 23.899], [6.776, 9.112, 23.948], [2.241, 2.085, 16.456], [1.524, 2.117, 23.955], [5.632, 0.364, 23.532], [4.383, 3.866, 21.948], [0.544, 9.14, 20.069], [4.874, 2.034, 16.546], [7.102, 3.865, 22.14], [4.767, 7.395, 19.853], [5.63, 7.364, 23.526], [3.694, 7.636, 17.956], [5.631, 3.865, 23.533], [8.219, 2.116, 22.425], [8.472, 5.665, 20.262], [5.776, 5.518, 20.055], [1.853, 3.867, 22.142], [8.546, 2.127, 20.233], [5.814, 9.113, 20.247], [9.63, 7.366, 21.936], [7.103, 0.366, 22.138], [0.494, 5.532, 20.095], [6.292, 7.367, 18.465], [2.148, 0.912, 13.044], [0.378, 3.867, 23.531], [7.248, 9.161, 18.65], [2.967, 5.619, 22.426], [1.523, 5.62, 23.949], [9.635, 0.371, 21.941], [7.219, 6.75, 13.817], [4.381, 7.364, 21.942], [6.776, 2.113, 23.952], [4.756, 0.383, 19.834], [0.894, 0.428, 18.364], [3.403, 0.594, 18.231], [9.871, 0.414, 19.823], [5.928, 10.515, 18.205], [3.228, 2.07, 20.324], [8.678, 10.585, 18.286], [3.349, 7.081, 14.885], [0.378, 7.366, 23.523], [8.524, 8.969, 20.281], [1.85, 7.367, 22.131], [4.333, 9.115, 23.898], [8.217, 9.116, 22.418], [7.253, 5.598, 18.605], [10.439, 9.13, 16.392], [7.101, 7.366, 22.13], [1.525, 9.114, 23.948], [10.049, 7.361, 19.91], [9.582, 9.118, 23.893], [4.331, 5.62, 23.903], [8.606, 4.117, 18.112], [7.255, 1.96, 17.915], [1.11, 7.361, 18.391], [5.244, 8.764, 15.929], [3.81, 8.224, 16.266], [2.971, 5.411, 15.122], [5.744, 2.135, 19.872], [0.52, 2.183, 20.119], [4.44, 4.535, 15.283], [9.778, 3.933, 15.547], [7.755, 8.602, 16.475], [2.793, 9.605, 16.378], [3.229, 5.825, 20.203], [9.344, 6.396, 15.477], [9.177, 7.813, 16.497], [3.523, 7.93, 11.182], [0.718, 2.346, 13.562], [2.936, 2.721, 12.53], [8.76, 6.989, 13.607], [7.933, 10.156, 12.659], [2.138, 5.448, 16.532], [7.227, 3.303, 15.674], [5.876, 4.071, 17.982], [8.946, 7.154, 18.144], [6.012, 4.321, 16.227], [3.562, 1.092, 16.431]]}, "run_times": ["melt and quench of 2 cells with the learned potential PET-MAD, 64 runs (169 atoms): 2,301 to 7,429 s each on 4 vCPUs (AMD EPYC, Intel Xeon).", "r²SCAN relaxation, 128 runs (169 atoms): 111 to 795 s each on 16 vCPUs (AMD EPYC, Intel Xeon).", "HSE06 single point, 4 runs (169 atoms): 723 to 1,147 s each on 16 vCPUs (AMD EPYC, Intel Xeon)."]}